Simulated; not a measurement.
{"material": "amorphous Si₄₉B₃₇Al₁₄ oxynitride with 48% N", "nominal_atomic_percent": {"Al": 5.82, "B": 15.37, "N": 28.06, "O": 30.4, "Si": 20.36}, "how_its_cells_were_made": "The learned potential PET-MAD-S 1.6 cooled 6 melts of about 101 atoms (starting temperature 3800 to 4200 K) at 110 K/ps, with its pressure corrected to DFT's, to 45% of their starting temperature, and then to 300 K in a few ps. VASP, in r²SCAN+rVV10 without spin, then relaxed each glass's atoms and volume at 0 K. Springs kept the hot anions from pairing. So fast a quench leaves more disorder than a real glass has, and the composition may really crystallise or unmix.", "caution": "Some of these results are doubtful; see the notes after them.", "cell": "Number 1 of 6. One cell's values scatter about the glass's.", "atoms_in_the_cell": {"Al": 6, "B": 16, "N": 28, "O": 31, "Si": 20}, "structure": {"method": "A learned potential's quench, last relaxed in r²SCAN+rVV10 by our DFT code.", "cubic_cell_side_angstrom": 10.512, "positions_angstrom": {"Al": [[5.5, 7.6, 1.59], [3.97, 2.58, 2.17], [1.77, 6.91, 9.82], [8.49, 8.48, 3.67], [3.89, 5.18, 6.57], [2.28, 3.13, 0.09]], "B": [[0.12, 2.97, 3.9], [8.63, 1.69, 6.22], [2.65, 0.24, 5.18], [3.35, 4.85, 3.84], [4.4, 9.26, 3.76], [10.51, 1.8, 0.08], [4.44, 4.93, 1.25], [2.78, 7.13, 4.84], [9.61, 6.5, 2.49], [6.93, 7.35, 9.94], [7.5, 8.93, 0.91], [8.07, 6.13, 8.06], [3.09, 9.34, 9.37], [0.8, 9.8, 6.46], [10.32, 0.29, 8.56], [9.89, 0.72, 4.18]], "N": [[0.81, 0.3, 7.49], [0.11, 5.7, 1.81], [1.61, 9.79, 2.46], [9.65, 3.52, 3.05], [8.08, 8.1, 10.4], [2.27, 2.6, 8.74], [7.69, 4.89, 7.36], [5.53, 7.65, 10.28], [3.43, 5.84, 4.88], [3.09, 1.22, 6.19], [10.45, 4.05, 7.49], [9.78, 9.85, 4.0], [4.12, 3.63, 3.7], [3.09, 7.92, 9.0], [8.3, 2.1, 7.39], [7.0, 3.58, 3.87], [0.44, 3.15, 0.43], [9.05, 7.14, 7.89], [3.83, 3.86, 0.79], [8.77, 1.42, 4.9], [1.74, 7.48, 3.84], [5.86, 1.76, 5.0], [4.61, 5.59, 8.23], [9.9, 7.84, 2.68], [7.12, 6.27, 9.09], [3.78, 10.45, 4.28], [8.24, 4.35, 1.23], [0.49, 1.54, 3.69]], "O": [[6.93, 10.11, 0.65], [4.2, 8.72, 2.41], [7.39, 1.99, 0.38], [0.12, 8.64, 6.5], [2.45, 5.08, 2.8], [3.25, 8.02, 5.85], [5.29, 8.51, 4.5], [2.11, 4.77, 6.89], [5.14, 1.38, 1.73], [10.28, 1.43, 9.32], [8.46, 6.0, 3.15], [6.22, 3.83, 9.6], [0.75, 3.69, 4.88], [5.05, 5.9, 1.84], [1.56, 9.96, 5.3], [3.03, 9.68, 0.2], [8.36, 7.81, 5.28], [2.42, 1.84, 1.66], [5.21, 10.09, 6.51], [0.3, 7.76, 9.85], [8.82, 3.68, 9.44], [5.4, 7.86, 7.43], [0.04, 0.82, 1.04], [3.17, 10.43, 8.55], [7.1, 8.33, 2.19], [2.26, 7.31, 1.22], [1.75, 5.15, 9.5], [9.49, 9.77, 8.8], [5.17, 4.07, 6.16], [7.43, 0.93, 2.8], [10.44, 6.15, 5.7]], "Si": [[10.01, 4.11, 1.43], [7.59, 3.51, 10.44], [2.35, 1.13, 7.79], [9.56, 7.44, 6.29], [5.47, 3.43, 4.72], [0.58, 4.74, 6.09], [0.56, 8.83, 3.45], [8.16, 4.39, 2.95], [1.16, 0.92, 2.23], [4.65, 7.23, 8.8], [1.45, 4.05, 8.31], [7.32, 1.87, 4.11], [9.39, 8.2, 9.25], [2.71, 8.92, 1.56], [4.79, 8.56, 6.14], [4.66, 0.77, 5.59], [8.8, 3.64, 7.83], [1.53, 6.37, 2.5], [6.64, 1.01, 1.38], [6.21, 4.98, 8.43]]}}, "density": {"method": "The volume that VASP's r²SCAN+rVV10 gave after the learned potential's quench.", "known_error": "It was 4% from the measured density (root mean square) in 45 oxide glasses and dense films.", "g_per_cm3": 2.55}, "thermal_conductivity": {"method": "Calculated by the harmonic theory of Allen and Feldman, in r²SCAN+rVV10 without spin, by our plane-wave PAW DFT code. That relaxed the cell's atoms again at its volume, to 0.003 eV/Å, and found its force constants by perturbation theory, at 500 eV and Γ. They were interpolated to 4×4×4 wavevectors, with the long-ranged forces of the Born charges. A mode's diffusivity sums its couplings to the others by the heat flux, and we gave that sum's delta function a Gaussian's standard deviation of 1.8 meV, which is four spacings of the lower half of the modes. The modes have Bose–Einstein statistics, and the structure is frozen at every temperature. Anharmonicity, the long free paths of sound waves, any electrons' heat and a film's interfaces are left out.", "known_error": "It usually reads low, and it failed its check on films. For about 55 bulk oxide glasses at room temperature, it gave a median 0.8 of the measured value, and 0.65 to 1.1 for eight in ten. About a quarter of those were measured as diffusivities, which we multiplied by our own heat capacities. For 19 oxide and nitride films the median was 0.8 too, but that range was 0.5 to 1.6, and it predicted the changes between one laboratory's films no better than assuming none. In–Zn and In–Ga–Zn oxides read 0.45 to 0.75, and no oxide of Hf or Zr could be checked. Other temperatures are nearly unchecked, and the cold values can be much lower still, as Si₃N₄'s was at 100 K.", "at_300_k_w_per_m_k": 0.986, "along_x_y_and_z_at_300_k_w_per_m_k": [0.912, 1.09, 0.958], "by_temperature_w_per_m_k": {"100 K": 0.413, "150 K": 0.619, "200 K": 0.776, "250 K": 0.895, "300 K": 0.986, "400 K": 1.11, "500 K": 1.2, "600 K": 1.25}}, "dielectric_response": {"method": "Perturbation theory in r²SCAN+rVV10 by our DFT code, on a shifted 2×2×2 mesh, with the ions' part from the harmonic modes at Γ. One soft mode can dominate that part in a cell.", "known_error": "These weren't themselves checked against measurements. In 356 oxide cells both constants were a median 2% above those of a method in VASP, whose static constant erred by about 25% against measured oxides. That one was 1.6 to 1.8 times too high for five of nine films with much La or Zr, and only 0.4 to 0.6 of the four highest measured constants, those of Nb₂O₅, SrTa₂O₆, LaLuO₃ and a bismuth borate.", "electronic_dielectric_constant": 3.04, "static_dielectric_constant": 6.42, "mean_born_charges_e": {"Al": 2.87, "B": 2.07, "N": -2.1, "O": -1.81, "Si": 3.23}}, "notes_on_the_results": {"caution": ["In this cell, as last relaxed in r²SCAN+rVV10 by our DFT code, boron has only two neighbours within 2 Å at 2 of 16 sites. The learned potential's fast quench often leaves such atoms, which a real glass needn't have. In r²SCAN+rVV10, cells with them typically have a harmonic mode at 1,800 to 2,100 cm⁻¹, which cells without them lack."]}, "run_times": ["r²SCAN+rVV10 relaxation, perturbation theory with a field and Allen–Feldman sums in our DFT code (101 atoms): 326 s on 16 vCPUs (AMD EPYC)."]}